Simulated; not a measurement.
{"formula": "KTi3Si2O(PO4)6", "space_group": "P-31c", "property": "magnetic ground state among collinear orders", "method": {"name": "r²SCAN+U (U = 1.4 eV on Ti)", "program": "dft", "known_error": "On oxides and halides with a U in our tests, it told rightly whether a magnet has a net moment or is an antiferromagnet in 158 of 184, missed measured ordered moments by 0.3 μB on average, and gave an order to 10 of 11 that really have none. Its competing phases and elements may have used any of our builds. Put on one zero, their energies agreed within 0.13 meV per atom in nine of ten, but about one magnetic run in fifty ended in another state."}, "notes": ["The moments are spins alone, and a site's is that within a sphere whose radius is about 0.4 of its atom's shortest bond.", "A label such as Ti1 counts that element's sites, in the structure's order.", "The polarisation is averaged over about 0.1 eV.", "A U can give moments to a compound with one d electron that really has none, as it does the metal SrVO₃, and VO₂, whose ions really pair."], "caution": "Some of these results are doubtful; see the notes after them.", "structure": {"cell": {"a": 8.336, "c": 17.09}, "sites": [["K", "2c", "1/3", "2/3", 0.25], ["Ti", "2d", "2/3", "1/3", 0.25], ["Ti", "4f", "1/3", "2/3", 0.0248], ["Si", "4e", 0, 0, 0.0927], ["P", "12i", 0.0506, 0.3817, 0.6095], ["O", "2b", 0, 0, 0], ["O", "12i", 0.0212, 0.1909, 0.1262], ["O", "12i", 0.12, 0.5181, 0.0948], ["O", "12i", 0.1396, 0.4787, 0.6857], ["O", "12i", 0.1848, 0.4423, 0.5413]], "relaxed_in": "r²SCAN+U (U = 1.4 eV on Ti)", "starting_structure": "a measured one from the Crystallography Open Database"}, "values": {"magnetic_order": "ferromagnetic", "kind_of_order_is_decided_in_this_method": false, "net_moment_μB_per_formula_unit": 1.0, "magnetisation_T": 0.023, "site_moments_μB": {"Ti1": 0.04, "Ti2": 0.38}, "spin_polarisation_at_fermi_level_percent": 100, "whole_band_gap_of_the_insulating_spin_eV": 3.89, "list_of_orders": [{"order": "parallel spins", "energy_meV_per_magnetic_atom": 0}, {"order": "spins opposed in 1/3 of the Ti2–Ti2 pairs at 4.89 Å and none at 7.70 Å", "energy_meV_per_magnetic_atom": 0.7}, {"order": "spins opposed in all of the Ti2–Ti2 pairs at 4.89 Å and none at 7.70 Å", "energy_meV_per_magnetic_atom": 1.3}, {"order": "spins opposed in none of the Ti2–Ti2 pairs at 4.89 Å and all at 7.70 Å", "energy_meV_per_magnetic_atom": 5.4}]}, "ground_state": {"method": "r²SCAN+U", "program": "dft", "energy_above_hull_meV_per_atom": 7}, "notes_on_the_results": {"notes": ["By their coarse meshes of k-points, the list's energies can be several meV off.", "The magnetic order is undecided, since the lowest states are too close to rank with confidence. One of them has opposed spins and no net moment, and the values are for another.", "This is the lowest state found from 13 collinear starts. The list's distances and energies, per magnetic atom, are from rougher runs with fewer k-points, on the structure relaxed from parallel spins. The list leaves out further states, from +5.5 up. The atoms that count as magnetic here are 2/3 of the Ti.", "The Ti ions lie on a symmetry axis and, by a rough count from the net moment, may have their d level partly filled. Uniform strains that split it led to no clearly lower state, but no run started from a Jahn–Teller distortion that alternates from ion to ion. So r²SCAN+U could have missed a gap that needs such a distortion, or an order of the orbitals or charges.", "The electrons with a U may settle in several states, and this is the lowest that a search found in this cell.", "The ground state's Fermi level lies less than 0.1 eV above a gap of about 3.1 eV, with 2 electrons between them for every 74 atoms, and less than 0.1 eV below a gap of about 0.6 eV, with 2 holes between them for every 74 atoms. A functional without exact exchange, or a high symmetry, can spread out a carrier that the real crystal traps. It is a half-metal, with its gap in the minority spin.", "The crystal comes out as a metal with its U, which suits insulators: a U favours moments, and an order of charges or orbitals that would open a gap can be missed."]}}